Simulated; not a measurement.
{"formula": "BaPb2IF5", "space_group": "P4/nmm", "property": "infrared spectrum", "method": {"name": "r²SCAN, from the harmonic vibrations at Γ and the Born charges", "program": "dft", "known_error": "In our tests of r²SCAN on 200 measured infrared and Raman lines of 41 crystals, half of the frequencies were within 1.6% and nine in ten within 7%, soft ones worst, but no intensity was compared with a measurement."}, "notes": ["By symmetry, the optical modes are 5A1g + 3B1g + 2B2g + 8Eg, seen in Raman spectra alone; 6A2u + 7Eu, seen in infrared spectra alone; and A1u + A2g + 2B1u + B2u, seen in neither.", "Only a few kinds of bond are examined in naming a mode's motion, so it may also stretch others.", "The lines are at their harmonic, transverse frequencies. Stability away from Γ wasn't calculated. Intensities are areas, averaged over directions and for a mole of the formula as it's written. A relative one has the largest as 100, and is null where symmetry forbids the line. Brackets give the direction of the field that is absorbed. Only the main shares of the kinetic energy are given.", "The values leave out spin–orbit coupling.", "The remaining notes are on the crystal's structure and ground state.", "Without spin–orbit coupling, the gap in r²SCAN of a halide of Tl or Pb is typically about 10% too narrow.", "With spin–orbit coupling a gap in r²SCAN is usually too narrow, so it needn't be nearer the real one than the gap without."], "caution": "Some of these results are doubtful; see the notes after them.", "values": {"infrared_active_lines": 13, "strongest_line_cm-1": 131, "its_intensity_km_per_mol": 839, "total_intensity_km_per_mol": 2903, "highest_polar_longitudinal_frequency_cm-1": 373, "lines": [{"frequency_cm-1": 33, "symmetry": "Eg", "relative_intensity": null, "raman_active": true, "kinetic_energy": "Pb 47%, F 28%, Ba 23%"}, {"frequency_cm-1": 47, "symmetry": "Eu (⊥ c)", "relative_intensity": 24, "raman_active": false, "kinetic_energy": "I 77%"}, {"frequency_cm-1": 54, "symmetry": "Eg", "relative_intensity": null, "raman_active": true, "kinetic_energy": "Pb 70%, Ba 20%"}, {"frequency_cm-1": 55, "symmetry": "B1g", "relative_intensity": null, "raman_active": true, "kinetic_energy": "I 98%"}, {"frequency_cm-1": 58, "symmetry": "A2u (∥ c)", "relative_intensity": 10, "raman_active": false, "kinetic_energy": "I 79%"}, {"frequency_cm-1": 64, "symmetry": "Eu (⊥ c)", "relative_intensity": 1, "raman_active": false, "kinetic_energy": "Ba 60%, Pb 27%"}, {"frequency_cm-1": 71, "symmetry": "A1g", "relative_intensity": null, "raman_active": true, "kinetic_energy": "Pb 95%"}, {"frequency_cm-1": 72, "symmetry": "Eg", "relative_intensity": null, "raman_active": true, "kinetic_energy": "I 96%"}, {"frequency_cm-1": 79, "symmetry": "A2u (∥ c)", "relative_intensity": 0, "raman_active": false, "kinetic_energy": "Pb 95%"}, {"frequency_cm-1": 83, "symmetry": "A1g", "relative_intensity": null, "raman_active": true, "kinetic_energy": "Pb 94%"}, {"frequency_cm-1": 92, "symmetry": "B1g", "relative_intensity": null, "raman_active": true, "kinetic_energy": "Ba 99%"}, {"frequency_cm-1": 94, "symmetry": "Eu (⊥ c)", "relative_intensity": 4, "raman_active": false, "kinetic_energy": "Pb 92%"}, {"frequency_cm-1": 103, "symmetry": "Eg", "relative_intensity": null, "raman_active": true, "kinetic_energy": "Pb 67%, F 29%"}, {"frequency_cm-1": 111, "symmetry": "A2g", "relative_intensity": null, "raman_active": false, "kinetic_energy": "F 100%"}, {"frequency_cm-1": 125, "symmetry": "A1u", "relative_intensity": null, "raman_active": false, "kinetic_energy": "F 100%"}, {"frequency_cm-1": 131, "symmetry": "Eu (⊥ c)", "relative_intensity": 100, "raman_active": false, "kinetic_energy": "F 86%"}, {"frequency_cm-1": 132, "symmetry": "Eg", "relative_intensity": null, "raman_active": true, "kinetic_energy": "Ba 48%, F 47%"}, {"frequency_cm-1": 137, "symmetry": "A2u (∥ c)", "relative_intensity": 0, "raman_active": false, "kinetic_energy": "Ba 68%, Pb 31%"}, {"frequency_cm-1": 165, "symmetry": "Eu (⊥ c)", "relative_intensity": 48, "raman_active": false, "kinetic_energy": "F 92%"}, {"frequency_cm-1": 171, "symmetry": "Eg", "relative_intensity": null, "raman_active": true, "kinetic_energy": "F 95%"}, {"frequency_cm-1": 207, "symmetry": "Eu (⊥ c)", "relative_intensity": 2, "raman_active": false, "kinetic_energy": "F 93%"}, {"frequency_cm-1": 214, "symmetry": "B1u", "relative_intensity": null, "raman_active": false, "kinetic_energy": "F 100%"}, {"frequency_cm-1": 224, "symmetry": "B2g", "relative_intensity": null, "raman_active": true, "kinetic_energy": "F 100%"}, {"frequency_cm-1": 224, "symmetry": "B1g", "relative_intensity": null, "raman_active": true, "kinetic_energy": "F 99%"}, {"frequency_cm-1": 231, "symmetry": "Eg", "relative_intensity": null, "raman_active": true, "kinetic_energy": "F 93%", "motion": "stretches Pb–F"}, {"frequency_cm-1": 241, "symmetry": "A2u (∥ c)", "relative_intensity": 91, "raman_active": false, "kinetic_energy": "F 87%"}, {"frequency_cm-1": 243, "symmetry": "A1g", "relative_intensity": null, "raman_active": true, "kinetic_energy": "F 100%", "motion": "stretches Pb–F"}, {"frequency_cm-1": 267, "symmetry": "B2u", "relative_intensity": null, "raman_active": false, "kinetic_energy": "F 100%"}, {"frequency_cm-1": 278, "symmetry": "B1u", "relative_intensity": null, "raman_active": false, "kinetic_energy": "F 100%", "motion": "stretches Pb–F"}, {"frequency_cm-1": 280, "symmetry": "B2g", "relative_intensity": null, "raman_active": true, "kinetic_energy": "F 100%", "motion": "stretches Pb–F"}, {"frequency_cm-1": 296, "symmetry": "Eg", "relative_intensity": null, "raman_active": true, "kinetic_energy": "F 99%", "motion": "stretches Pb–F"}, {"frequency_cm-1": 298, "symmetry": "Eu (⊥ c)", "relative_intensity": 54, "raman_active": false, "kinetic_energy": "F 99%", "motion": "stretches Pb–F"}, {"frequency_cm-1": 317, "symmetry": "A2u (∥ c)", "relative_intensity": 11, "raman_active": false, "kinetic_energy": "F 98%", "motion": "stretches Pb–F"}, {"frequency_cm-1": 347, "symmetry": "A1g", "relative_intensity": null, "raman_active": true, "kinetic_energy": "F 91%", "motion": "stretches Pb–F"}, {"frequency_cm-1": 363, "symmetry": "A2u (∥ c)", "relative_intensity": 0, "raman_active": false, "kinetic_energy": "F 98%", "motion": "stretches Pb–F"}, {"frequency_cm-1": 372, "symmetry": "A1g", "relative_intensity": null, "raman_active": true, "kinetic_energy": "F 97%", "motion": "stretches Pb–F"}]}, "structure": {"origin_choice": 2, "cell": {"a": 6.05, "c": 10.006}, "sites": [["Ba", "2a", 0.75, 0.25, 0], ["Pb", "2c", 0.25, 0.25, 0.2629], ["Pb", "2c", 0.25, 0.25, 0.6961], ["I", "2b", 0.75, 0.25, 0.5], ["F", "2c", 0.25, 0.25, 0.0344], ["F", "8j", 0.0141, 0.0141, 0.8222]], "relaxed_in": "r²SCAN", "starting_structure": "a calculated one from the Materials Project"}, "ground_state": {"method": "r²SCAN", "program": "dft", "energy_above_hull_meV_per_atom": 0, "magnetic_order": "none"}, "notes_on_the_results": {"notes": ["The second strongest line, at 241 cm⁻¹, is 91% as strong as the strongest, so a small error could make them change places.", "The Born charges, as means over directions and each element's atoms, are 2.95 for Ba, 3.40 for Pb, −1.61 for I and −1.63 for F. A line's dipole needn't follow from the mean Born charges, since their principal values run from −1.83 to −1.17 for I and from −2.48 to −0.99 for F."]}, "run_times": {"this_property": ["r²SCAN DFPT Γ-point phonons, permittivity and Born charges with their ground state (18 atoms, 36 k-points, further k-points of its own for the field's response): 53 s on 16 vCPUs (AMD EPYC)."]}}